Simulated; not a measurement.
{"material": "A free film of layered hexagonal (P6₃/mmc) AlN with (0001) faces, 8 layers of cations thick, at its crystal's own lattice, bare", "series": ["A free film of AlN, about 1.5 nm thick, at its crystal's own lattice, bare. What changes is the phase and its face.", "A free film of a compound in the phase layered hexagonal (P6₃/mmc) with (0001) faces, 8 layers of cations thick, at its crystal's own lattice, bare. What changes is the compound.", "A free film of layered hexagonal (P6₃/mmc) AlN with (0001) faces, at its crystal's own lattice, bare. What changes is the thickness."], "method": "Plane-wave PAW DFT in VASP 6.6.1, with static nuclei and a 600 eV cutoff, on a neutral periodic film of Al8N8 with 14 Å of vacuum and a dipole correction. It was cut from the crystal's r²SCAN+rVV10 structure (indexed on a cell of 3.288, 3.288 and 4.123 Å at 90.0°, 90.0° and 120.0°), with a face of 3.288 × 3.288 Å at 60.0°. Energies are on a 5×5 k-mesh. Levels are on a 4×4 one with Γ, which can miss a band's edge, and so are HSE06's energies, as differences from r²SCAN+rVV10's. One-shot HSE06 is HSE06's energy and levels on r²SCAN+rVV10's orbitals, without self-consistency. There is no vibrational energy, substrate or electrode. The learned potential PET-MAD, with an electrostatic term of ours, relaxed 86 arrangements of a face on 1 cut between the layers of cations, with the inside held, and then 10 whole films. With its steps, r²SCAN+rVV10 relaxed 1 structure. No larger cell was searched, and no other phase unless the film fell into it. Every atom was free, with no symmetry. The other functionals' values are single points on that structure and on its crystal's. By our own marks, a film keeps its phase if at most a twentieth of its middle layers' bonds break, as few are new, and as vectors they lie within 0.28 Å of the crystal's on average. A bond that moves by over 1.2 Å counts as broken.", "known_errors": ["r²SCAN+rVV10's bare surface energies, as means over Wulff shapes, against 17 measured on oxides, nearly all by calorimetry on powders: 28% off on average (our mark is 25%), and 7 are too large in size; the changes between them are 79% off (mark 50%), and 37 of 49 go the right way. This missed our marks. The measurements disagree too: monoclinic ZrO2 has 3.45 J/m² by its heat of solution (Radha et al., 2009), and 1.93 by that of adsorbing water (Drazin and Castro, 2015).", "r²SCAN+rVV10's shifts of the outer atoms, against 18 from diffraction on TiO2, Al2O3, MgO and ZnO: 64% off on average (our mark is 40%), and 12 are too large in size; 16 of 18 have the right sign. This missed our marks.", "The crystals' ionisation energies in HSE06, one-shot or self-consistent, against 9 from photoemission on oxides and GaN: 7% off on average (our mark is 10%), and 3 are too large in size; the changes between them are 71% off (mark 50%), and 24 of 27 go the right way. This missed our marks.", "A search with twice the effort, from another seed, found a lower form, by over 0.02 J/m², in 0 of 40 bare films that keep their phase. The largest gain was 0.00 J/m², or 0% of their mean surface energy.", "The records give the forms so found, but a film with no such start may have missed as much.", "In PBEsol, Quantum ESPRESSO's energies for each area differ from VASP's by 1.1% on average, in 82 of our bare films.", "On average over the 39 of our bare AlN films that had both, one-shot HSE06 differs from self-consistent HSE06 by 0.2% in the energy for each area, +0.12 eV (+1.9%) in the ionisation energy and +0.01 eV (+0.3%) in the gap."], "thickness_at_the_crystal's_density_nm": 1.65, "r²SCAN+rVV10_phase": "Of the 30 bonds that its middle has as cut, it has broken 0, and it has made 0 new. As vectors they lie 0.01 Å from the crystal's. The coordination there is 4.7. So it keeps its phase.", "energies": {"about": "The film's energy over that of its crystal, for the area of its two faces, so it's their mean.", "surface_energy_J_per_m2": {"r²SCAN+rVV10": 1.178, "r²SCAN": 0.962, "PBEsol": 0.954, "LDA": 1.114, "one-shot HSE06": 0.885, "HSE06": 0.884, "spread_as_percent_of_the_main_value": 25}, "the_compound's_usual_phase": "wurtzite (P6₃mc)", "the_film's_energy_over_that_phase's_crystal_meV_per_cation": {"r²SCAN+rVV10": 383.9, "r²SCAN": 362.4, "PBEsol": 323.1, "LDA": 340.6, "one-shot HSE06": 356.7, "HSE06": 356.9}, "its_own_crystal's_part_of_that_meV_per_cation": {"r²SCAN+rVV10": 211.8, "r²SCAN": 221.8, "PBEsol": 183.6, "LDA": 177.8, "one-shot HSE06": 227.3, "HSE06": 227.8}}, "r²SCAN+rVV10_stress": {"about": "The film's stress beyond its crystal's, as the mean of its two faces. It's positive where a face would shrink, and x is along the cell's first axis.", "surface_stress_N_per_m": {"xx": 4.65, "yy": 4.65, "xy": 0.0}}, "levels_eV": {"the_top's_vacuum_over_the_bottom's": {"r²SCAN+rVV10": 0.0, "r²SCAN": 0.0, "PBEsol": 0.0, "LDA": 0.0, "HSE06": 0.0}, "about_the_edges": "Against the vacuum beside each face. The film's own edges are its last filled and first empty levels, wherever in the film they lie. The crystal's edges are those of the bulk, placed by the mean potential at the middle layers' cations, so they leave out surface states and confinement.", "the_film's_own_edges": {"r²SCAN+rVV10": {"top": {"ionisation_energy": 5.39, "electron_affinity": 1.54}, "bottom": {"ionisation_energy": 5.39, "electron_affinity": 1.54}, "gap": 3.84}, "one-shot HSE06": {"top": {"ionisation_energy": 5.94, "electron_affinity": 1.45}, "bottom": {"ionisation_energy": 5.94, "electron_affinity": 1.45}, "gap": 4.49}, "HSE06": {"top": {"ionisation_energy": 5.82, "electron_affinity": 1.35}, "bottom": {"ionisation_energy": 5.82, "electron_affinity": 1.35}, "gap": 4.47}}, "the_crystal's_edges": {"r²SCAN+rVV10": {"top": {"ionisation_energy": 5.03, "electron_affinity": 0.97}, "bottom": {"ionisation_energy": 5.03, "electron_affinity": 0.97}, "gap": 4.06}, "one-shot HSE06": {"top": {"ionisation_energy": 5.58, "electron_affinity": 0.84}, "bottom": {"ionisation_energy": 5.59, "electron_affinity": 0.84}, "gap": 4.74}, "HSE06": {"top": {"ionisation_energy": 5.46, "electron_affinity": 0.67}, "bottom": {"ionisation_energy": 5.46, "electron_affinity": 0.67}, "gap": 4.8}}}, "r²SCAN+rVV10_structure": {"about": "Coordinations are Hoppe's effective ones, with their weighted bond lengths. An anion's charge is Bader's, with its hydrogens'. A face's anions are those down to 1.2 Å under its outer layer of cations.", "space_group_within_0.05_A": "P-3m1", "its_cut_leaves_two_like_faces": true, "the_crystal": {"coordination": 4.7, "bond_A": 1.943, "bader_charge_e": 2.45, "anions": ["2 N on 5 cations at 1.96 Å, -2.45 e"]}, "layers_of_cations_from_the_top": {"coordination": [3.9, 4.6, 4.7, 4.7, 4.7, 4.7, 4.6, 3.9], "bond_A": [1.922, 1.946, 1.943, 1.943, 1.943, 1.943, 1.946, 1.922], "bader_charge_e": [2.41, 2.45, 2.45, 2.45, 2.45, 2.45, 2.45, 2.41]}, "spacings_between_them_A": [2.003, 2.074, 2.061, 2.064, 2.061, 2.074, 2.003], "their_changes_from_the_crystal's_percent": [-2.8, 0.6, 0.0, 0.1, 0.0, 0.6, -2.8], "each_face's_anions_and_any_foreign_ones_inside": {"top": ["1 N on 4 cations at 1.95 Å, -2.40 e"], "bottom": ["1 N on 4 cations at 1.95 Å, -2.40 e"]}, "cell_A": [[3.288, 0.0, 0.0], [1.644, 2.848, 0.0], [0.0, 0.0, 28.5]], "fractional_positions": {"N": "0.3212 0.3368 0.7548; 0.6545 0.6701 0.6807; 0.3210 0.3366 0.6086; 0.6543 0.6699 0.5362; 0.3208 0.3364 0.4638; 0.6542 0.6697 0.3914; 0.3208 0.3364 0.3193; 0.6542 0.6697 0.2452", "Al": "0.6545 0.6701 0.7516; 0.3211 0.3367 0.6813; 0.6543 0.6699 0.6085; 0.3209 0.3365 0.5362; 0.6542 0.6697 0.4638; 0.3208 0.3364 0.3915; 0.6541 0.6697 0.3187; 0.3209 0.3364 0.2484"}}, "run_times": ["a crystal's r²SCAN+rVV10 relaxation in VASP, with steps from PET-MAD, 2 runs (4 atoms): 147 to 162 s each on 8 vCPUs (AMD EPYC).", "a search of the faces with the learned potential PET-MAD, 2 runs (16 atoms): 85 to 152 s each on 16 vCPUs (Intel Xeon).", "a film's r²SCAN+rVV10 relaxation in VASP, with steps from PET-MAD (16 atoms): 263 s on 16 vCPUs (AMD EPYC).", "a film's single points in VASP, in r²SCAN+rVV10, r²SCAN, PBEsol and the LDA, with Bader's charges by critic2 (16 atoms): 264 s on 16 vCPUs (AMD EPYC).", "a film's one-shot HSE06 single point in VASP, after one in r²SCAN+rVV10 (16 atoms): 151 s on 8 vCPUs (AMD EPYC).", "a film's HSE06 single point in VASP, after one in r²SCAN+rVV10 (16 atoms): 356 s on 16 vCPUs (Intel Xeon).", "a crystal's single points in VASP, in r²SCAN+rVV10, r²SCAN, PBEsol and the LDA, with Bader's charges by critic2, 3 runs (4 atoms): 115 to 229 s each on 8 vCPUs (AMD EPYC).", "a crystal's one-shot HSE06 single point in VASP, after one in r²SCAN+rVV10, 3 runs (4 atoms): 44 to 73 s each on 8 vCPUs (AMD EPYC).", "a crystal's HSE06 single point in VASP, after one in r²SCAN+rVV10, 2 runs (4 atoms): 119 to 232 s each on 16 vCPUs (AMD EPYC, Intel Xeon).", "a crystal's HSE06 single point in VASP, after one in r²SCAN+rVV10 (4 atoms): 219 s on 32 vCPUs (AMD EPYC)."]}